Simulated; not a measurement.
{"formula": "GaRhO3", "space_group": "Cmc2_1", "property": "refractive index and optical absorption", "method": {"name": "r²SCAN+rVV10 by independent particles, moved to HSE06's gap, without excitons, local fields, phonons or spin–orbit coupling", "program": "dft", "known_error": "In our tests on 54 crystals with direct gaps over 1.2 eV, it missed the refractive index measured below the gap by 3% on average, while Abbe numbers were about a quarter too high, and absorption near the edge was often only half the measured."}, "notes": ["Local fields would lower the index and the absorption most for light polarised perpendicular to its layers. In our tests on four layered semiconductors, that index less the one within the layers was 0.2 to 0.6 too high, so a large birefringence may be half the real one, and a small one many times too small or of the wrong sign.", "If this gap lies between the filled and the empty d levels of Rh, excitations within that shell can absorb light far below it.", "The onsets share the error of HSE06's gap. In our tests on 13 compounds of Ru, Rh or Os without moments, to which it gave under 2.3 eV, HSE06's gap was always wider than the measured one, by 0.35 eV on average.", "Coordinates of k are in the reciprocal axes of the conventional cell.", "The remaining notes are on the crystal's structure and ground state.", "In our tests on compounds of Rh, Ir, Pd, Pt or Au with oxygen or a halogen, the gap in r²SCAN+rVV10 was typically 30 to 50% narrower than HSE06's, which may itself be too wide."], "caution": "Some of these results are doubtful; see the notes after them.", "values": {"refractive_index_at_long_wavelengths": 2.36, "electronic_permittivity": 5.55, "refractive_index_at_589_nm": 2.46, "refractive_index_at_589_nm_by_polarisation": {"along a": 2.54, "along b": 2.35, "along c": 2.5}, "birefringence_at_long_wavelengths": 0.165, "birefringence_at_589_nm": 0.187, "abbe_number": 16, "onset_of_direct_absorption_at_1_per_μm_eV": 3.38, "onset_above_band_gap_eV": 0.1, "onset_of_direct_absorption_at_10_per_μm_eV": 3.87, "direct_absorption_at_589_nm_per_μm": 0, "efficiency_of_an_ideal_solar_cell_0.5_μm_thick_by_direct_absorption_percent": 1.8}, "structure": {"cell": {"a": 3.181, "b": 13.672, "c": 4.912}, "sites": [["Ga", "4a", 0, 0.0873, 0], ["Rh", "4a", 0, 0.329, 0.0544], ["O", "4a", 0, 0.1065, 0.3645], ["O", "4a", 0, 0.2139, 0.7937], ["O", "4a", 0, 0.4407, 0.3268]], "relaxed_in": "r²SCAN+rVV10", "starting_structure": "a calculated one from the Alexandria database"}, "ground_state": {"method": "r²SCAN+rVV10", "program": "dft", "energy_above_hull_meV_per_atom": 97, "magnetic_order": "none"}, "notes_on_the_results": {"notes": ["Every transition is moved up by 1.59 eV, which makes the least direct gap 3.30 eV, as in HSE06. That is also its band gap, to within 0.02 eV.", "The transition across r²SCAN+rVV10's least direct gap, at a point near k = (0.45, 1, 0), is weak: its Kane energy 2|p|²/m is 0.02 eV, as a mean over polarisations (0.00 along a, 0.05 along b and 0.00 along c). The first transition at that point whose mean Kane energy is 1 eV or more lies 2.93 eV higher.", "The polarisations' onsets lie close together: their spread, from where one reaches 1 per μm to where all do, is 0.04 eV.", "Up to 10 eV, the mean ε₂, smoothed by 0.1 eV, has peaks of 6.0 at 4.6 eV, 7.3 at 6.5 eV and 7.6 at 7.5 eV.", "Spin–orbit coupling, which is left out, narrows the band gap by 0.08 eV, and may move the onsets by as much.", "The remaining notes are on the crystal's structure and ground state.", "The crystal lies 97 meV per atom above another structure of this formula, one from our own calculations in space group P6_3/mmc."]}, "run_times": {"this_property": ["HSE06 single point with band energies (10 atoms, 135 k-points, bands at 11 k-points): 22 s on 16 vCPUs (AMD EPYC).", "r²SCAN+rVV10 single point with independent-particle optics (10 atoms, 162 k-points, 84 bands, k·p interpolation between the k-points): 33 s on 4 vCPUs (AMD EPYC).", "r²SCAN+rVV10 single point with independent-particle optics (10 atoms, 162 k-points, 1 k-point for the optics, 24 empty bands): 26 s on 4 vCPUs (AMD EPYC).", "Together these used 9.8 vCPU-minutes."]}}